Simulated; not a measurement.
{"material": "amorphous Al₀.₈Lu₀.₂O₁.₅ on GaN", "family": "amorphous insulators on GaN and silicon carbide", "design": {"channel": "GaN", "host": "Al", "guest": "Lu", "share": 0.2, "nitrogen": 0}, "what": "one periodic stack of amorphous Al₀.₈Lu₀.₂O₁.₅ and GaN(0001), with two interfaces", "formula": "Al40Ga120Lu10H18N120O84", "method": "Quenched from the melt with the learned potential PET-MAD, and partly relaxed in r²SCAN with the channel's inner planes held. The barriers use this stack's line-up, HSE06 edges for the channel, and dielectric-dependent PBE0 edges for the vibrating glass. The channel is two mirrored halves, whose backs are capped with hydrogen and face each other across a gap.", "check_against_measurements": {"summary": "Barriers for holes were compared with 18 photoemission values from three groups, mostly of simple oxides on GaN. A change of insulator within one group's values was 0.63 eV off, against 1.03 eV for predicting no change, but among the metal oxides alone it was hardly better than predicting no change. Barriers for electrons failed the same check (1.6 eV off, no better than no change), and oxynitrides, the interface's own dipole and the other properties are unchecked.", "properties": {"barrier for holes": {"bar": "missed, with an error in a change of 0.63 eV, where 0.5 was allowed and predicting no change gives 1.03", "least_change_taken_as_resolved": "0.65 eV"}}, "failed": {"barrier for electrons": "an error in a change of 1.63 eV, against a bar of 0.50 and 1.60 for predicting no change"}}, "known_limit": "Against 12 measured cases on GaN and SiC, ten of this method's conduction edges were within about 0.8 eV, as often high as low. MgO's was about 3 eV too low, and that of an oxide of Al and Ti 1.5 eV too high. So a change in the barrier for electrons between insulators was no better than predicting none.", "caveats": ["By our own rule, a cell is partly crystallised if its cations' strongest Bragg peak is over half a perfect crystal's. Glassy ones have 0.15 to 0.4 of it, and some lie between.", "The hybrid's gaps of these glasses can miss those of real films by about 2 eV either way. Silica's is 9.9 eV against a measured 8.9 (Afanas'ev and Stesmans, 2000), and MgO's barriers on GaN are 2.3 eV for holes and 0.1 for electrons, against a measured 1.2 and 2.8 (Supardan and colleagues, 2019)."], "against_photoemission": "This very pair wasn't compared. In the check's Al₂O₃ on GaN, the insulator's conduction edge over the channel's valence edge is 0.13 eV above the median of 3 series of measurements (whose values span 0.8 eV), and the barrier for holes is within 0.1 eV of the median of 2 series of measurements (whose values span 0.8 eV). This design may miss by another amount.", "quench_ps": 13.8, "partly_crystallised": false, "strongest_bragg_peak_of_the_cations": 0.192, "barriers_ev": {"electrons": 2.719, "holes": 1.024}, "r2scan_gap_at_one_k_point_ev": 1.905, "largest_force_left_ev_angstrom": 0.074, "structure_from_learned_potential": {"lattice_angstrom": [[9.567, 5.524, 0.0], [-9.567, 5.524, 0.0], [0.0, 0.0, 46.529]], "sites_fractional": [["Ga", 0.0012, 0.507, 0.6042], ["Ga", 0.1724, 0.8399, 0.6049], ["Ga", 0.9945, 0.0, 0.6], ["Ga", 0.1642, 0.3373, 0.5997], ["Ga", 0.3379, 0.6705, 0.6024], ["Ga", 0.3337, 0.1706, 0.6003], ["Ga", 0.4989, 0.4995, 0.604], ["Ga", 0.6694, 0.8379, 0.602], ["Ga", 0.5001, 0.0001, 0.6017], ["Ga", 0.6638, 0.3337, 0.6022], ["Ga", 0.8288, 0.6666, 0.6074], ["Ga", 0.8315, 0.1695, 0.6037], ["N", 0.1711, 0.6729, 0.5905], ["N", 0.3344, 0.0031, 0.5888], ["N", 0.1635, 0.1678, 0.5878], ["N", 0.3346, 0.5029, 0.5887], ["N", 0.5016, 0.8347, 0.5882], ["N", 0.5001, 0.3371, 0.5883], ["N", 0.6659, 0.6675, 0.5907], ["N", 0.8316, 0.0048, 0.5881], ["N", 0.6654, 0.167, 0.589], ["N", 0.8315, 0.5047, 0.5902], ["N", 0.999, 0.8311, 0.5913], ["N", 0.9964, 0.3367, 0.5892], ["Ga", 0.1672, 0.6675, 0.5478], ["Ga", 0.3332, 0.9997, 0.5469], ["Ga", 0.1663, 0.1667, 0.5463], ["Ga", 0.3345, 0.5009, 0.5469], ["Ga", 0.5002, 0.8333, 0.5467], ["Ga", 0.5006, 0.3344, 0.5467], ["Ga", 0.6672, 0.6664, 0.548], ["Ga", 0.8327, 0.001, 0.5465], ["Ga", 0.6667, 0.1667, 0.5471], ["Ga", 0.8332, 0.5014, 0.548], ["Ga", 0.9995, 0.8315, 0.5481], ["Ga", 0.9986, 0.3337, 0.5472], ["N", 0.0, 0.5, 0.5334], ["N", 0.1667, 0.8333, 0.5334], ["N", 0.0, 0.0, 0.5334], ["N", 0.1667, 0.3333, 0.5334], ["N", 0.3333, 0.6667, 0.5334], ["N", 0.3333, 0.1667, 0.5334], ["N", 0.5, 0.5, 0.5334], ["N", 0.6667, 0.8333, 0.5334], ["N", 0.5, 0.0, 0.5334], ["N", 0.6667, 0.3333, 0.5334], ["N", 0.8333, 0.6667, 0.5334], ["N", 0.8333, 0.1667, 0.5334], ["Ga", 0.0, 0.5, 0.4914], ["Ga", 0.1667, 0.8333, 0.4914], ["Ga", 0.0, 0.0, 0.4914], ["Ga", 0.1667, 0.3333, 0.4914], ["Ga", 0.3333, 0.6667, 0.4914], ["Ga", 0.3333, 0.1667, 0.4914], ["Ga", 0.5, 0.5, 0.4914], ["Ga", 0.6667, 0.8333, 0.4914], ["Ga", 0.5, 0.0, 0.4914], ["Ga", 0.6667, 0.3333, 0.4914], ["Ga", 0.8333, 0.6667, 0.4914], ["Ga", 0.8333, 0.1667, 0.4914], ["N", 0.1667, 0.6667, 0.4776], ["N", 0.3333, 1.0, 0.4776], ["N", 0.1667, 0.1667, 0.4776], ["N", 0.3333, 0.5, 0.4776], ["N", 0.5, 0.8333, 0.4776], ["N", 0.5, 0.3333, 0.4776], ["N", 0.6667, 0.6667, 0.4776], ["N", 0.8333, 1.0, 0.4776], ["N", 0.6667, 0.1667, 0.4776], ["N", 0.8333, 0.5, 0.4776], ["N", 0.0, 0.8333, 0.4776], ["N", 1.0, 0.3333, 0.4776], ["Ga", 0.1667, 0.6667, 0.4356], ["Ga", 0.3333, 1.0, 0.4356], ["Ga", 0.1667, 0.1667, 0.4356], ["Ga", 0.3333, 0.5, 0.4356], ["Ga", 0.5, 0.8333, 0.4356], ["Ga", 0.5, 0.3333, 0.4356], ["Ga", 0.6667, 0.6667, 0.4356], ["Ga", 0.8333, 1.0, 0.4356], ["Ga", 0.6667, 0.1667, 0.4356], ["Ga", 0.8333, 0.5, 0.4356], ["Ga", 0.0, 0.8333, 0.4356], ["Ga", 1.0, 0.3333, 0.4356], ["N", 0.0, 0.5, 0.4218], ["N", 0.1667, 0.8333, 0.4218], ["N", 0.0, 0.0, 0.4218], ["N", 0.1667, 0.3333, 0.4218], ["N", 0.3333, 0.6667, 0.4218], ["N", 0.3333, 0.1667, 0.4218], ["N", 0.5, 0.5, 0.4218], ["N", 0.6667, 0.8333, 0.4218], ["N", 0.5, 0.0, 0.4218], ["N", 0.6667, 0.3333, 0.4218], ["N", 0.8333, 0.6667, 0.4218], ["N", 0.8333, 0.1667, 0.4218], ["Ga", 0.0, 0.5, 0.3797], ["Ga", 0.1667, 0.8333, 0.3797], ["Ga", 0.0, 0.0, 0.3797], ["Ga", 0.1667, 0.3333, 0.3797], ["Ga", 0.3333, 0.6667, 0.3797], ["Ga", 0.3333, 0.1667, 0.3797], ["Ga", 0.5, 0.5, 0.3797], ["Ga", 0.6667, 0.8333, 0.3797], ["Ga", 0.5, 0.0, 0.3797], ["Ga", 0.6667, 0.3333, 0.3797], ["Ga", 0.8333, 0.6667, 0.3797], ["Ga", 0.8333, 0.1667, 0.3797], ["N", 0.1667, 0.6667, 0.366], ["N", 0.3333, 1.0, 0.366], ["N", 0.1667, 0.1667, 0.366], ["N", 0.3333, 0.5, 0.366], ["N", 0.5, 0.8333, 0.366], ["N", 0.5, 0.3333, 0.366], ["N", 0.6667, 0.6667, 0.366], ["N", 0.8333, 1.0, 0.366], ["N", 0.6667, 0.1667, 0.366], ["N", 0.8333, 0.5, 0.366], ["N", 0.0, 0.8333, 0.366], ["N", 1.0, 0.3333, 0.366], ["H", 0.3333, 1.0, 0.3441], ["H", 0.1667, 0.1667, 0.3441], ["H", 0.3333, 0.5, 0.3441], ["H", 0.5, 0.8333, 0.3441], ["H", 0.6667, 0.6667, 0.3441], ["H", 0.6667, 0.1667, 0.3441], ["H", 0.8333, 0.5, 0.3441], ["H", 0.0, 0.8333, 0.3441], ["H", 1.0, 0.3333, 0.3441], ["Ga", 0.9998, 0.5034, 0.9988], ["Ga", 0.172, 0.8345, 0.0009], ["Ga", 0.0059, 0.9994, 0.9997], ["Ga", 0.164, 0.3305, 0.001], ["Ga", 0.3396, 0.6714, 0.9983], ["Ga", 0.3334, 0.1671, 0.0019], ["Ga", 0.4966, 0.4967, 0.9969], ["Ga", 0.6691, 0.8362, 0.0073], ["Ga", 0.5063, 0.0076, 0.0011], ["Ga", 0.6685, 0.3329, 0.0027], ["Ga", 0.8315, 0.6681, 0.0008], ["Ga", 0.8382, 0.1707, 0.9972], ["N", 0.1709, 0.6665, 0.0125], ["N", 0.3382, 0.0027, 0.0147], ["N", 0.1672, 0.166, 0.0156], ["N", 0.3334, 0.5027, 0.0127], ["N", 0.5023, 0.838, 0.0143], ["N", 0.5014, 0.336, 0.0134], ["N", 0.6597, 0.6647, 0.0139], ["N", 0.8382, 0.0037, 0.0126], ["N", 0.6727, 0.1674, 0.0145], ["N", 0.8353, 0.5013, 0.0148], ["N", 0.002, 0.8296, 0.0143], ["N", 0.9992, 0.3365, 0.0129], ["Ga", 0.1669, 0.666, 0.0553], ["Ga", 0.3338, 0.0005, 0.0564], ["Ga", 0.1668, 0.1666, 0.0565], ["Ga", 0.3337, 0.5006, 0.055], ["Ga", 0.4984, 0.8335, 0.0567], ["Ga", 0.5, 0.3342, 0.0558], ["Ga", 0.6653, 0.6641, 0.0564], ["Ga", 0.8364, 0.003, 0.056], ["Ga", 0.668, 0.1666, 0.0561], ["Ga", 0.8345, 0.5004, 0.0561], ["Ga", 0.0004, 0.8328, 0.0559], ["Ga", 0.9997, 0.334, 0.0552], ["N", 0.0, 0.5, 0.0696], ["N", 0.1667, 0.8333, 0.0696], ["N", 0.0, 0.0, 0.0696], ["N", 0.1667, 0.3333, 0.0696], ["N", 0.3333, 0.6667, 0.0696], ["N", 0.3333, 0.1667, 0.0696], ["N", 0.5, 0.5, 0.0696], ["N", 0.6667, 0.8333, 0.0696], ["N", 0.5, 0.0, 0.0696], ["N", 0.6667, 0.3333, 0.0696], ["N", 0.8333, 0.6667, 0.0696], ["N", 0.8333, 0.1667, 0.0696], ["Ga", 0.0, 0.5, 0.1116], ["Ga", 0.1667, 0.8333, 0.1116], ["Ga", 0.0, 0.0, 0.1116], ["Ga", 0.1667, 0.3333, 0.1116], ["Ga", 0.3333, 0.6667, 0.1116], ["Ga", 0.3333, 0.1667, 0.1116], ["Ga", 0.5, 0.5, 0.1116], ["Ga", 0.6667, 0.8333, 0.1116], ["Ga", 0.5, 0.0, 0.1116], ["Ga", 0.6667, 0.3333, 0.1116], ["Ga", 0.8333, 0.6667, 0.1116], ["Ga", 0.8333, 0.1667, 0.1116], ["N", 0.1667, 0.6667, 0.1254], ["N", 0.3333, 1.0, 0.1254], ["N", 0.1667, 0.1667, 0.1254], ["N", 0.3333, 0.5, 0.1254], ["N", 0.5, 0.8333, 0.1254], ["N", 0.5, 0.3333, 0.1254], ["N", 0.6667, 0.6667, 0.1254], ["N", 0.8333, 1.0, 0.1254], ["N", 0.6667, 0.1667, 0.1254], ["N", 0.8333, 0.5, 0.1254], ["N", 0.0, 0.8333, 0.1254], ["N", 1.0, 0.3333, 0.1254], ["Ga", 0.1667, 0.6667, 0.1675], ["Ga", 0.3333, 1.0, 0.1675], ["Ga", 0.1667, 0.1667, 0.1675], ["Ga", 0.3333, 0.5, 0.1675], ["Ga", 0.5, 0.8333, 0.1675], ["Ga", 0.5, 0.3333, 0.1675], ["Ga", 0.6667, 0.6667, 0.1675], ["Ga", 0.8333, 1.0, 0.1675], ["Ga", 0.6667, 0.1667, 0.1675], ["Ga", 0.8333, 0.5, 0.1675], ["Ga", 0.0, 0.8333, 0.1675], ["Ga", 1.0, 0.3333, 0.1675], ["N", 0.0, 0.5, 0.1812], ["N", 0.1667, 0.8333, 0.1812], ["N", 0.0, 0.0, 0.1812], ["N", 0.1667, 0.3333, 0.1812], ["N", 0.3333, 0.6667, 0.1812], ["N", 0.3333, 0.1667, 0.1812], ["N", 0.5, 0.5, 0.1812], ["N", 0.6667, 0.8333, 0.1812], ["N", 0.5, 0.0, 0.1812], ["N", 0.6667, 0.3333, 0.1812], ["N", 0.8333, 0.6667, 0.1812], ["N", 0.8333, 0.1667, 0.1812], ["Ga", 0.0, 0.5, 0.2233], ["Ga", 0.1667, 0.8333, 0.2233], ["Ga", 0.0, 0.0, 0.2233], ["Ga", 0.1667, 0.3333, 0.2233], ["Ga", 0.3333, 0.6667, 0.2233], ["Ga", 0.3333, 0.1667, 0.2233], ["Ga", 0.5, 0.5, 0.2233], ["Ga", 0.6667, 0.8333, 0.2233], ["Ga", 0.5, 0.0, 0.2233], ["Ga", 0.6667, 0.3333, 0.2233], ["Ga", 0.8333, 0.6667, 0.2233], ["Ga", 0.8333, 0.1667, 0.2233], ["N", 0.1667, 0.6667, 0.237], ["N", 0.3333, 1.0, 0.237], ["N", 0.1667, 0.1667, 0.237], ["N", 0.3333, 0.5, 0.237], ["N", 0.5, 0.8333, 0.237], ["N", 0.5, 0.3333, 0.237], ["N", 0.6667, 0.6667, 0.237], ["N", 0.8333, 1.0, 0.237], ["N", 0.6667, 0.1667, 0.237], ["N", 0.8333, 0.5, 0.237], ["N", 0.0, 0.8333, 0.237], ["N", 1.0, 0.3333, 0.237], ["H", 0.3333, 1.0, 0.259], ["H", 0.1667, 0.1667, 0.259], ["H", 0.3333, 0.5, 0.259], ["H", 0.5, 0.8333, 0.259], ["H", 0.6667, 0.6667, 0.259], ["H", 0.6667, 0.1667, 0.259], ["H", 0.8333, 0.5, 0.259], ["H", 0.0, 0.8333, 0.259], ["H", 1.0, 0.3333, 0.259], ["O", 0.5432, 0.824, 0.7426], ["Al", 0.8221, 0.425, 0.8856], ["Al", 0.2516, 0.7959, 0.7202], ["O", 0.8659, 0.7772, 0.7003], ["O", 0.7577, 0.4856, 0.9149], ["O", 0.1906, 0.9132, 0.8618], ["O", 0.9952, 0.0226, 0.6397], ["O", 0.7728, 0.6204, 0.9646], ["O", 0.1937, 0.8733, 0.6452], ["O", 0.9471, 0.3999, 0.9046], ["O", 0.3916, 0.526, 0.7477], ["O", 0.1917, 0.4965, 0.9265], ["O", 0.5234, 0.5202, 0.8952], ["O", 0.8395, 0.4078, 0.8004], ["O", 0.3337, 0.5175, 0.8456], ["O", 0.6653, 0.3408, 0.7492], ["Al", 0.4882, 0.6018, 0.8658], ["O", 0.6769, 0.9774, 0.8757], ["O", 0.0865, 0.1962, 0.8438], ["Al", 0.0428, 0.1199, 0.7102], ["Lu", 0.022, 0.2579, 0.9238], ["O", 0.1388, 0.1026, 0.6835], ["O", 0.8889, 0.9218, 0.8455], ["Al", 0.6698, 0.1363, 0.8742], ["O", 0.0801, 0.6895, 0.9078], ["Al", 0.1714, 0.9909, 0.9486], ["Al", 0.8159, 0.1928, 0.7213], ["O", 0.6259, 0.1138, 0.7858], ["O", 0.185, 0.988, 0.9125], ["O", 0.119, 0.4187, 0.7768], ["O", 0.182, 0.3386, 0.6399], ["Al", 0.5296, 0.9339, 0.7172], ["O", 0.329, 0.1718, 0.8434], ["Al", 0.2669, 0.5652, 0.7646], ["O", 0.372, 0.6498, 0.7954], ["O", 0.7932, 0.938, 0.7937], ["Al", 0.7906, 0.4553, 0.7247], ["Al", 0.3531, 0.9585, 0.6654], ["O", 0.6128, 0.6434, 0.8382], ["O", 0.8252, 0.6921, 0.6476], ["Al", 0.1128, 0.0273, 0.7653], ["O", 0.4779, 0.4811, 0.6442], ["O", 0.6764, 0.2023, 0.9083], ["O", 0.6629, 0.6721, 0.7663], ["Al", 0.3599, 0.2022, 0.8043], ["O", 0.9557, 0.0771, 0.8976], ["Al", 0.763, 0.0789, 0.7847], ["O", 0.9953, 0.5131, 0.6426], ["Al", 0.8173, 0.94, 0.8798], ["O", 0.8899, 0.1159, 0.6965], ["Lu", 0.8325, 0.3651, 0.664], ["O", 0.3133, 0.1573, 0.9617], ["Al", 0.0571, 0.2531, 0.7656], ["O", 0.5247, 0.0226, 0.9601], ["O", 0.3758, 0.664, 0.6425], ["O", 0.4975, 0.0435, 0.8625], ["O", 0.8738, 0.3643, 0.71], ["Al", 0.7265, 0.6371, 0.6823], ["O", 0.3064, 0.3403, 0.8039], ["Al", 0.2563, 0.6315, 0.8267], ["O", 0.9032, 0.6131, 0.7424], ["O", 0.7215, 0.474, 0.6908], ["Al", 0.1965, 0.8515, 0.8955], ["O", 0.0555, 0.1177, 0.7877], ["Al", 0.0671, 0.5471, 0.9242], ["Al", 0.3757, 0.8719, 0.9451], ["O", 0.7735, 0.7631, 0.8862], ["O", 0.7923, 0.2981, 0.8571], ["O", 0.0196, 0.972, 0.9624], ["Al", 0.6668, 0.2965, 0.7859], ["Lu", 0.972, 0.628, 0.7879], ["O", 0.6848, 0.3221, 0.9632], ["Al", 0.9496, 0.0678, 0.8209], ["O", 0.1437, 0.2845, 0.9632], ["O", 0.3665, 0.8731, 0.9075], ["O", 0.5892, 0.6356, 0.7014], ["O", 0.3567, 0.0208, 0.8062], ["Al", 0.7778, 0.0215, 0.6649], ["O", 0.8189, 0.1714, 0.6441], ["Al", 0.9092, 0.3425, 0.8267], ["Lu", 0.0223, 0.868, 0.6679], ["Al", 0.5624, 0.678, 0.736], ["O", 0.4232, 0.3202, 0.713], ["O", 0.093, 0.4515, 0.8324], ["O", 0.2257, 0.8702, 0.9617], ["Lu", 0.3774, 0.8656, 0.7843], ["O", 0.4738, 0.7197, 0.889], ["Lu", 0.4038, 0.5895, 0.9264], ["Al", 0.2934, 0.2937, 0.9465], ["O", 0.3156, 0.1792, 0.6395], ["Al", 0.677, 0.1754, 0.9446], ["O", 0.7946, 0.5597, 0.8651], ["O", 0.3688, 0.8331, 0.69], ["Al", 0.7041, 0.5851, 0.8953], ["O", 0.8708, 0.1752, 0.8147], ["O", 0.2933, 0.1319, 0.7664], ["O", 0.648, 0.3195, 0.6413], ["Al", 0.1993, 0.3616, 0.8299], ["O", 0.4228, 0.1055, 0.6869], ["O", 0.2843, 0.4622, 0.6909], ["Al", 0.8143, 0.7942, 0.7848], ["O", 0.6744, 0.8693, 0.6411], ["O", 0.366, 0.7908, 0.8443], ["O", 0.3834, 0.9425, 0.74], ["Al", 0.8021, 0.4944, 0.9506], ["Al", 0.9715, 0.7939, 0.7301], ["O", 0.8768, 0.1698, 0.7548], ["O", 0.637, 0.1143, 0.7216], ["Al", 0.1587, 0.173, 0.6496], ["Al", 0.7977, 0.7152, 0.8469], ["O", 0.1185, 0.8231, 0.7084], ["Lu", 0.4889, 0.311, 0.6693], ["O", 0.625, 0.9261, 0.6865], ["O", 0.8294, 0.1742, 0.9573], ["O", 0.4733, 0.9548, 0.6407], ["Al", 0.347, 0.018, 0.8436], ["O", 0.8455, 0.6977, 0.8114], ["O", 0.2331, 0.2715, 0.9113], ["O", 0.1455, 0.2639, 0.733], ["O", 0.3872, 0.7277, 0.9595], ["O", 0.975, 0.5223, 0.959], ["Al", 0.5053, 0.827, 0.6586], ["Al", 0.3206, 0.3937, 0.7201], ["Lu", 0.4597, 0.1674, 0.7331], ["Lu", 0.5032, 0.5287, 0.7995], ["O", 0.2232, 0.6765, 0.747], ["O", 0.5396, 0.3351, 0.7991], ["O", 0.1717, 0.7049, 0.804], ["O", 0.4359, 0.4585, 0.9585], ["Al", 0.4705, 0.8684, 0.8749], ["Al", 0.3296, 0.4941, 0.6561], ["O", 0.994, 0.8389, 0.7707], ["Lu", 0.1654, 0.1113, 0.8774], ["O", 0.0202, 0.9863, 0.7327]]}, "structure_after_r2scan": {"lattice_angstrom": [[9.567, 5.524, 0.0], [-9.567, 5.524, 0.0], [0.0, 0.0, 46.529]], "sites_fractional": [["Ga", 0.0005, 0.5046, 0.6042], ["Ga", 0.1722, 0.838, 0.605], ["Ga", 0.9949, 0.9983, 0.6001], ["Ga", 0.1641, 0.3349, 0.5998], ["Ga", 0.3377, 0.668, 0.6027], ["Ga", 0.3333, 0.1692, 0.6008], ["Ga", 0.4989, 0.4975, 0.6041], ["Ga", 0.669, 0.8362, 0.6022], ["Ga", 0.4997, 0.9975, 0.6021], ["Ga", 0.6637, 0.3315, 0.6025], ["Ga", 0.8285, 0.6649, 0.6074], ["Ga", 0.8311, 0.1669, 0.6039], ["N", 0.1711, 0.6711, 0.5906], ["N", 0.3345, 0.0018, 0.589], ["N", 0.1639, 0.1662, 0.5877], ["N", 0.3344, 0.5009, 0.5887], ["N", 0.501, 0.8324, 0.5882], ["N", 0.5, 0.3351, 0.5884], ["N", 0.6657, 0.6661, 0.5906], ["N", 0.8317, 0.0029, 0.5881], ["N", 0.665, 0.1647, 0.5891], ["N", 0.8311, 0.5028, 0.5902], ["N", 0.9992, 0.8295, 0.5911], ["N", 0.9962, 0.3345, 0.5893], ["Ga", 0.1673, 0.6674, 0.548], ["Ga", 0.3333, 0.9997, 0.5472], ["Ga", 0.1664, 0.1666, 0.5463], ["Ga", 0.3345, 0.5008, 0.547], ["Ga", 0.5002, 0.8331, 0.5469], ["Ga", 0.5006, 0.3342, 0.547], ["Ga", 0.6671, 0.6662, 0.5482], ["Ga", 0.8327, 0.0009, 0.5467], ["Ga", 0.6666, 0.1664, 0.5474], ["Ga", 0.8331, 0.5012, 0.5482], ["Ga", 0.9995, 0.8312, 0.5482], ["Ga", 0.9985, 0.3334, 0.5474], ["N", 0.0, 0.5, 0.5334], ["N", 0.1667, 0.8333, 0.5334], ["N", 0.0, 0.0, 0.5334], ["N", 0.1667, 0.3333, 0.5334], ["N", 0.3333, 0.6667, 0.5334], ["N", 0.3333, 0.1667, 0.5334], ["N", 0.5, 0.5, 0.5334], ["N", 0.6667, 0.8333, 0.5334], ["N", 0.5, 0.0, 0.5334], ["N", 0.6667, 0.3333, 0.5334], ["N", 0.8333, 0.6667, 0.5334], ["N", 0.8333, 0.1667, 0.5334], ["Ga", 0.0, 0.5, 0.4914], ["Ga", 0.1667, 0.8333, 0.4914], ["Ga", 0.0, 0.0, 0.4914], ["Ga", 0.1667, 0.3333, 0.4914], ["Ga", 0.3333, 0.6667, 0.4914], ["Ga", 0.3333, 0.1667, 0.4914], ["Ga", 0.5, 0.5, 0.4914], ["Ga", 0.6667, 0.8333, 0.4914], ["Ga", 0.5, 0.0, 0.4914], ["Ga", 0.6667, 0.3333, 0.4914], ["Ga", 0.8333, 0.6667, 0.4914], ["Ga", 0.8333, 0.1667, 0.4914], ["N", 0.1667, 0.6667, 0.4776], ["N", 0.3333, 1.0, 0.4776], ["N", 0.1667, 0.1667, 0.4776], ["N", 0.3333, 0.5, 0.4776], ["N", 0.5, 0.8333, 0.4776], ["N", 0.5, 0.3333, 0.4776], ["N", 0.6667, 0.6667, 0.4776], ["N", 0.8333, 1.0, 0.4776], ["N", 0.6667, 0.1667, 0.4776], ["N", 0.8333, 0.5, 0.4776], ["N", 0.0, 0.8333, 0.4776], ["N", 1.0, 0.3333, 0.4776], ["Ga", 0.1667, 0.6667, 0.4356], ["Ga", 0.3333, 1.0, 0.4356], ["Ga", 0.1667, 0.1667, 0.4356], ["Ga", 0.3333, 0.5, 0.4356], ["Ga", 0.5, 0.8333, 0.4356], ["Ga", 0.5, 0.3333, 0.4356], ["Ga", 0.6667, 0.6667, 0.4356], ["Ga", 0.8333, 1.0, 0.4356], ["Ga", 0.6667, 0.1667, 0.4356], ["Ga", 0.8333, 0.5, 0.4356], ["Ga", 0.0, 0.8333, 0.4356], ["Ga", 1.0, 0.3333, 0.4356], ["N", 0.0, 0.5, 0.4218], ["N", 0.1667, 0.8333, 0.4218], ["N", 0.0, 0.0, 0.4218], ["N", 0.1667, 0.3333, 0.4218], ["N", 0.3333, 0.6667, 0.4218], ["N", 0.3333, 0.1667, 0.4218], ["N", 0.5, 0.5, 0.4218], ["N", 0.6667, 0.8333, 0.4218], ["N", 0.5, 0.0, 0.4218], ["N", 0.6667, 0.3333, 0.4218], ["N", 0.8333, 0.6667, 0.4218], ["N", 0.8333, 0.1667, 0.4218], ["Ga", 0.0, 0.5, 0.3797], ["Ga", 0.1667, 0.8333, 0.3797], ["Ga", 0.0, 0.0, 0.3797], ["Ga", 0.1667, 0.3333, 0.3797], ["Ga", 0.3333, 0.6667, 0.3797], ["Ga", 0.3333, 0.1667, 0.3797], ["Ga", 0.5, 0.5, 0.3797], ["Ga", 0.6667, 0.8333, 0.3797], ["Ga", 0.5, 0.0, 0.3797], ["Ga", 0.6667, 0.3333, 0.3797], ["Ga", 0.8333, 0.6667, 0.3797], ["Ga", 0.8333, 0.1667, 0.3797], ["N", 0.1667, 0.6667, 0.366], ["N", 0.3333, 1.0, 0.366], ["N", 0.1667, 0.1667, 0.366], ["N", 0.3333, 0.5, 0.366], ["N", 0.5, 0.8333, 0.366], ["N", 0.5, 0.3333, 0.366], ["N", 0.6667, 0.6667, 0.366], ["N", 0.8333, 1.0, 0.366], ["N", 0.6667, 0.1667, 0.366], ["N", 0.8333, 0.5, 0.366], ["N", 0.0, 0.8333, 0.366], ["N", 1.0, 0.3333, 0.366], ["H", 0.3333, 1.0, 0.3441], ["H", 0.1667, 0.1667, 0.3441], ["H", 0.3333, 0.5, 0.3441], ["H", 0.5, 0.8333, 0.3441], ["H", 0.6667, 0.6667, 0.3441], ["H", 0.6667, 0.1667, 0.3441], ["H", 0.8333, 0.5, 0.3441], ["H", 0.0, 0.8333, 0.3441], ["H", 1.0, 0.3333, 0.3441], ["Ga", 0.9979, 0.5017, 0.9983], ["Ga", 0.1705, 0.8323, 0.0006], ["Ga", 0.0047, 0.9976, 0.9994], ["Ga", 0.1627, 0.3286, 0.0006], ["Ga", 0.3386, 0.6694, 0.998], ["Ga", 0.3317, 0.1646, 0.0013], ["Ga", 0.4949, 0.4943, 0.9965], ["Ga", 0.6676, 0.8347, 0.0068], ["Ga", 0.5045, 0.0052, 0.001], ["Ga", 0.6674, 0.3311, 0.0023], ["Ga", 0.8303, 0.666, 0.0], ["Ga", 0.8373, 0.1689, 0.9973], ["N", 0.1697, 0.6646, 0.0123], ["N", 0.3366, 0.0008, 0.0146], ["N", 0.1665, 0.1645, 0.0155], ["N", 0.3324, 0.501, 0.0125], ["N", 0.5009, 0.8362, 0.0143], ["N", 0.5, 0.3337, 0.0132], ["N", 0.659, 0.6633, 0.0136], ["N", 0.8374, 0.002, 0.0128], ["N", 0.6712, 0.1655, 0.0145], ["N", 0.834, 0.4996, 0.0146], ["N", 0.0008, 0.8273, 0.0142], ["N", 0.9985, 0.3355, 0.0128], ["Ga", 0.1666, 0.6657, 0.055], ["Ga", 0.3336, 0.0004, 0.0562], ["Ga", 0.1667, 0.1664, 0.0563], ["Ga", 0.3333, 0.5003, 0.0548], ["Ga", 0.4983, 0.8334, 0.0565], ["Ga", 0.4997, 0.3338, 0.0555], ["Ga", 0.6652, 0.6639, 0.0561], ["Ga", 0.8362, 0.0028, 0.0558], ["Ga", 0.6678, 0.1665, 0.056], ["Ga", 0.8343, 0.5002, 0.0559], ["Ga", 0.0002, 0.8324, 0.0557], ["Ga", 0.9996, 0.3341, 0.055], ["N", 0.0, 0.5, 0.0696], ["N", 0.1667, 0.8333, 0.0696], ["N", 0.0, 0.0, 0.0696], ["N", 0.1667, 0.3333, 0.0696], ["N", 0.3333, 0.6667, 0.0696], ["N", 0.3333, 0.1667, 0.0696], ["N", 0.5, 0.5, 0.0696], ["N", 0.6667, 0.8333, 0.0696], ["N", 0.5, 0.0, 0.0696], ["N", 0.6667, 0.3333, 0.0696], ["N", 0.8333, 0.6667, 0.0696], ["N", 0.8333, 0.1667, 0.0696], ["Ga", 0.0, 0.5, 0.1116], ["Ga", 0.1667, 0.8333, 0.1116], ["Ga", 0.0, 0.0, 0.1116], ["Ga", 0.1667, 0.3333, 0.1116], ["Ga", 0.3333, 0.6667, 0.1116], ["Ga", 0.3333, 0.1667, 0.1116], ["Ga", 0.5, 0.5, 0.1116], ["Ga", 0.6667, 0.8333, 0.1116], ["Ga", 0.5, 0.0, 0.1116], ["Ga", 0.6667, 0.3333, 0.1116], ["Ga", 0.8333, 0.6667, 0.1116], ["Ga", 0.8333, 0.1667, 0.1116], ["N", 0.1667, 0.6667, 0.1254], ["N", 0.3333, 1.0, 0.1254], ["N", 0.1667, 0.1667, 0.1254], ["N", 0.3333, 0.5, 0.1254], ["N", 0.5, 0.8333, 0.1254], ["N", 0.5, 0.3333, 0.1254], ["N", 0.6667, 0.6667, 0.1254], ["N", 0.8333, 1.0, 0.1254], ["N", 0.6667, 0.1667, 0.1254], ["N", 0.8333, 0.5, 0.1254], ["N", 0.0, 0.8333, 0.1254], ["N", 1.0, 0.3333, 0.1254], ["Ga", 0.1667, 0.6667, 0.1675], ["Ga", 0.3333, 1.0, 0.1675], ["Ga", 0.1667, 0.1667, 0.1675], ["Ga", 0.3333, 0.5, 0.1675], ["Ga", 0.5, 0.8333, 0.1675], ["Ga", 0.5, 0.3333, 0.1675], ["Ga", 0.6667, 0.6667, 0.1675], ["Ga", 0.8333, 1.0, 0.1675], ["Ga", 0.6667, 0.1667, 0.1675], ["Ga", 0.8333, 0.5, 0.1675], ["Ga", 0.0, 0.8333, 0.1675], ["Ga", 1.0, 0.3333, 0.1675], ["N", 0.0, 0.5, 0.1812], ["N", 0.1667, 0.8333, 0.1812], ["N", 0.0, 0.0, 0.1812], ["N", 0.1667, 0.3333, 0.1812], ["N", 0.3333, 0.6667, 0.1812], ["N", 0.3333, 0.1667, 0.1812], ["N", 0.5, 0.5, 0.1812], ["N", 0.6667, 0.8333, 0.1812], ["N", 0.5, 0.0, 0.1812], ["N", 0.6667, 0.3333, 0.1812], ["N", 0.8333, 0.6667, 0.1812], ["N", 0.8333, 0.1667, 0.1812], ["Ga", 0.0, 0.5, 0.2233], ["Ga", 0.1667, 0.8333, 0.2233], ["Ga", 0.0, 0.0, 0.2233], ["Ga", 0.1667, 0.3333, 0.2233], ["Ga", 0.3333, 0.6667, 0.2233], ["Ga", 0.3333, 0.1667, 0.2233], ["Ga", 0.5, 0.5, 0.2233], ["Ga", 0.6667, 0.8333, 0.2233], ["Ga", 0.5, 0.0, 0.2233], ["Ga", 0.6667, 0.3333, 0.2233], ["Ga", 0.8333, 0.6667, 0.2233], ["Ga", 0.8333, 0.1667, 0.2233], ["N", 0.1667, 0.6667, 0.237], ["N", 0.3333, 1.0, 0.237], ["N", 0.1667, 0.1667, 0.237], ["N", 0.3333, 0.5, 0.237], ["N", 0.5, 0.8333, 0.237], ["N", 0.5, 0.3333, 0.237], ["N", 0.6667, 0.6667, 0.237], ["N", 0.8333, 1.0, 0.237], ["N", 0.6667, 0.1667, 0.237], ["N", 0.8333, 0.5, 0.237], ["N", 0.0, 0.8333, 0.237], ["N", 1.0, 0.3333, 0.237], ["H", 0.3333, 1.0, 0.259], ["H", 0.1667, 0.1667, 0.259], ["H", 0.3333, 0.5, 0.259], ["H", 0.5, 0.8333, 0.259], ["H", 0.6667, 0.6667, 0.259], ["H", 0.6667, 0.1667, 0.259], ["H", 0.8333, 0.5, 0.259], ["H", 0.0, 0.8333, 0.259], ["H", 1.0, 0.3333, 0.259], ["O", 0.5432, 0.8171, 0.7427], ["Al", 0.8256, 0.429, 0.8841], ["Al", 0.2484, 0.7849, 0.7201], ["O", 0.8644, 0.7688, 0.7006], ["O", 0.7506, 0.4765, 0.9139], ["O", 0.1854, 0.9056, 0.8614], ["O", 0.9966, 0.0195, 0.6395], ["O", 0.7698, 0.6152, 0.964], ["O", 0.1921, 0.8691, 0.6452], ["O", 0.9407, 0.3938, 0.9046], ["O", 0.3913, 0.5187, 0.7476], ["O", 0.1862, 0.4917, 0.9266], ["O", 0.5174, 0.5133, 0.8944], ["O", 0.8351, 0.3989, 0.8003], ["O", 0.324, 0.5118, 0.8465], ["O", 0.6625, 0.3329, 0.7494], ["Al", 0.4823, 0.5966, 0.8651], ["O", 0.6728, 0.9712, 0.8744], ["O", 0.0823, 0.1908, 0.8436], ["Al", 0.0387, 0.1123, 0.7109], ["Lu", 0.0164, 0.2515, 0.9233], ["O", 0.1349, 0.096, 0.6841], ["O", 0.8854, 0.9151, 0.8454], ["Al", 0.666, 0.1307, 0.8743], ["O", 0.0695, 0.6797, 0.9064], ["Al", 0.1668, 0.9846, 0.9482], ["Al", 0.8128, 0.1861, 0.7218], ["O", 0.6214, 0.104, 0.7856], ["O", 0.1775, 0.9788, 0.9122], ["O", 0.1192, 0.4098, 0.7779], ["O", 0.1823, 0.3351, 0.6397], ["Al", 0.528, 0.9266, 0.7177], ["O", 0.3246, 0.1652, 0.8435], ["Al", 0.2646, 0.5565, 0.7648], ["O", 0.3706, 0.6413, 0.7955], ["O", 0.7911, 0.9305, 0.7933], ["Al", 0.7881, 0.4482, 0.7251], ["Al", 0.3509, 0.9507, 0.6657], ["O", 0.6068, 0.6368, 0.8377], ["O", 0.8241, 0.6887, 0.6474], ["Al", 0.1106, 0.0191, 0.7657], ["O", 0.4778, 0.4757, 0.644], ["O", 0.6683, 0.1842, 0.909], ["O", 0.6642, 0.6654, 0.7648], ["Al", 0.3566, 0.1958, 0.8045], ["O", 0.9496, 0.0702, 0.8973], ["Al", 0.7595, 0.0703, 0.7846], ["O", 0.9947, 0.509, 0.6425], ["Al", 0.8117, 0.9329, 0.8793], ["O", 0.8869, 0.1095, 0.6968], ["Lu", 0.833, 0.3613, 0.6645], ["O", 0.3081, 0.1513, 0.9614], ["Al", 0.0552, 0.2453, 0.766], ["O", 0.521, 0.0167, 0.9603], ["O", 0.3757, 0.6585, 0.6426], ["O", 0.4932, 0.0389, 0.8626], ["O", 0.8711, 0.3575, 0.7105], ["Al", 0.7248, 0.6318, 0.6823], ["O", 0.3062, 0.3359, 0.8045], ["Al", 0.2529, 0.6246, 0.8266], ["O", 0.9023, 0.6058, 0.7425], ["O", 0.7198, 0.4685, 0.6911], ["Al", 0.1895, 0.8431, 0.895], ["O", 0.0533, 0.1097, 0.788], ["Al", 0.0622, 0.5419, 0.9238], ["Al", 0.3728, 0.867, 0.9446], ["O", 0.7664, 0.7559, 0.886], ["O", 0.7884, 0.2941, 0.8573], ["O", 0.0154, 0.9647, 0.9624], ["Al", 0.6632, 0.2876, 0.786], ["Lu", 0.9702, 0.6204, 0.7879], ["O", 0.6826, 0.3177, 0.9629], ["Al", 0.9459, 0.0609, 0.8209], ["O", 0.1393, 0.2783, 0.9631], ["O", 0.3587, 0.8647, 0.9071], ["O", 0.5861, 0.6327, 0.7002], ["O", 0.3548, 0.0162, 0.8064], ["Al", 0.7752, 0.0173, 0.6653], ["O", 0.8181, 0.1674, 0.6442], ["Al", 0.9043, 0.3343, 0.8267], ["Lu", 0.0216, 0.8641, 0.6684], ["Al", 0.5605, 0.6711, 0.7354], ["O", 0.4224, 0.313, 0.7134], ["O", 0.0863, 0.4454, 0.8324], ["O", 0.2227, 0.8649, 0.9614], ["Lu", 0.3813, 0.862, 0.7853], ["O", 0.4704, 0.7156, 0.8887], ["Lu", 0.3981, 0.5823, 0.9254], ["Al", 0.289, 0.2883, 0.9462], ["O", 0.3138, 0.1767, 0.6397], ["Al", 0.6733, 0.1686, 0.9449], ["O", 0.7933, 0.5572, 0.8644], ["O", 0.3671, 0.8253, 0.6897], ["Al", 0.6975, 0.5776, 0.8943], ["O", 0.866, 0.1671, 0.8147], ["O", 0.2906, 0.1258, 0.7664], ["O", 0.6489, 0.3157, 0.6414], ["Al", 0.1952, 0.3566, 0.8296], ["O", 0.4216, 0.0989, 0.6867], ["O", 0.2808, 0.4479, 0.6907], ["Al", 0.8124, 0.7874, 0.7841], ["O", 0.6732, 0.8672, 0.6411], ["O", 0.3646, 0.7868, 0.8433], ["O", 0.3795, 0.9315, 0.7401], ["Al", 0.7975, 0.489, 0.9495], ["Al", 0.9705, 0.7863, 0.7304], ["O", 0.875, 0.1635, 0.7552], ["O", 0.6339, 0.1067, 0.722], ["Al", 0.1574, 0.1698, 0.6505], ["Al", 0.7927, 0.7106, 0.8462], ["O", 0.1179, 0.817, 0.7085], ["Lu", 0.4889, 0.3056, 0.6699], ["O", 0.6232, 0.9215, 0.6867], ["O", 0.8265, 0.1693, 0.9577], ["O", 0.4706, 0.948, 0.6407], ["Al", 0.3428, 0.0121, 0.8436], ["O", 0.8385, 0.6888, 0.8109], ["O", 0.2275, 0.2656, 0.9112], ["O", 0.1428, 0.2566, 0.7333], ["O", 0.3856, 0.7235, 0.9592], ["O", 0.9711, 0.5188, 0.9586], ["Al", 0.5035, 0.8215, 0.6592], ["Al", 0.3177, 0.3841, 0.7206], ["Lu", 0.4566, 0.1582, 0.7335], ["Lu", 0.5038, 0.5207, 0.7982], ["O", 0.2193, 0.6596, 0.745], ["O", 0.5368, 0.3271, 0.7988], ["O", 0.1722, 0.6989, 0.8029], ["O", 0.4315, 0.4532, 0.9583], ["Al", 0.4673, 0.8637, 0.8742], ["Al", 0.3307, 0.4891, 0.6564], ["O", 0.9938, 0.8311, 0.7709], ["Lu", 0.1613, 0.1051, 0.8769], ["O", 0.016, 0.9782, 0.7332]]}, "definitions": "The barrier for holes is the channel's valence edge less the insulator's, and that for electrons is the insulator's conduction edge less the channel's. By our own rule, the glass's valence edge passes over one filled level for every 20 anions, which in oxides usually puts it 0.2 to 0.7 eV under the highest, and with nitrogen can put it further. Its conduction edge passes over up to as many empty levels that are spread over fewer than ten atoms.", "run_times": ["r²SCAN and HSE06 on the channel's crystal (4 atoms): 11 s on 16 vCPUs (Intel Xeon).", "melt, quench and vibrations of the glass with PET-MAD, 6 runs (115 atoms): 2,633 to 2,758 s each on 4 vCPUs (AMD EPYC).", "r²SCAN relaxation of the glass in the DFT code, 6 runs (115 atoms): 88 to 269 s each on 16 vCPUs (AMD EPYC).", "levels of the glass in the DFT code, once with HSE06 and twice with dielectric-dependent PBE0, 6 runs (115 atoms): 212 to 676 s each on 16 vCPUs (AMD EPYC, Intel Xeon).", "melt and quench of the insulator on the channel with PET-MAD, 10 runs (302 atoms): 816 to 1,777 s each on 16 vCPUs (AMD EPYC, Intel Xeon).", "r²SCAN relaxation of the stack in the DFT code, 10 runs (392 atoms): 327 to 624 s each on 16 vCPUs (AMD EPYC, Intel Xeon)."]}